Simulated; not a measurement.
{"formula": "TbPdSb2", "space_group": "P4/nmm", "property": "electric field gradients and quadrupole couplings", "method": {"name": "r²SCAN", "program": "our DFT code", "known_error": "In our tests on 74 crystals, 83 quadrupole couplings of various elements lay typically 10% from the measured ones, and within 25% four times in five, though small ones can be far off."}, "notes": ["The gradients are for atoms at rest. Vzz is the tensor's principal value of largest size. A coupling is the size of eQVzz/h, for the isotope's tabulated quadrupole moment Q (Stone, IAEA, INDC(NDS)-0833, 2021). A site's number counts its element's sites in the structure's order.", "Spin–orbit coupling is left out, which can move the gradients at and beside Sb. In our tests it moved some heavy elements' by next to nothing, and Bi's in Bi₂Se₃ by over half.", "The gradient at Pd is what is left of large parts that cancel. In our repeats of gradients over 0.3 × 10²¹ V/m² that passed our other checks, our DFT code's and VASP's sizes differed by over a quarter at 3 of 36 sites of Pd and 12 of 55 of Pt.", "In our tests on five metals of lanthanides with 4f in the core, each relaxed in both codes, our DFT code's and VASP's gradients at atoms other than the lanthanide and Pt differed by up to a quarter, and small ones and their asymmetries by more.", "Any hyperfine field from the 4f moments of Tb is left out.", "The remaining notes are on the crystal's structure and ground state.", "Tb is calculated as trivalent, with its 4f electrons held in the core, so their moment and levels are left out. Its PAW file is pslibrary's, regenerated with an added f projector that was set by agreement with VASP.", "The ground state's values with spin–orbit coupling are our DFT code's without it, plus the changes that VASP finds in r²SCAN, since our DFT code can't add it with our PAW files that hold 4f electrons in the core."], "caution": "Some of these results are doubtful; see the notes after them.", "structure": {"origin_choice": 2, "cell": {"a": 4.423, "c": 9.61}, "sites": [["Tb", "2c", 0.25, 0.25, 0.2481], ["Pd", "2a", 0.75, 0.25, 0], ["Sb", "2b", 0.75, 0.25, 0.5], ["Sb", "2c", 0.25, 0.25, 0.8401]], "relaxed_in": "r²SCAN", "starting_structure": "a calculated one from the Materials Project"}, "values": {"sites": {"Tb": {"Vzz_1e21_V_per_m2": null}, "Pd": {"Vzz_1e21_V_per_m2": 3.11, "asymmetry": 0.0, "isotope": "105Pd", "quadrupole_coupling_size_MHz": 49.6, "highest_NQR_line_MHz": 14.9}, "Sb1": {"Vzz_1e21_V_per_m2": -31.6, "asymmetry": 0.0, "Vzz_axis": "along c", "isotope": "121Sb", "quadrupole_coupling_size_MHz": 415, "highest_NQR_line_MHz": 124}, "Sb2": {"Vzz_1e21_V_per_m2": 11.6, "asymmetry": 0.0, "Vzz_axis": "along c", "isotope": "121Sb", "quadrupole_coupling_size_MHz": 152, "highest_NQR_line_MHz": 45.7}}}, "ground_state": {"method": "r²SCAN", "program": "our DFT code", "energy_above_hull_meV_per_atom": 65, "magnetic_order_without_4f_moments": "none"}, "notes_on_the_results": {"notes": ["In 10²¹ V/m², Vzz comes out as −3.4 (asymmetry 0.00) at Tb. That isn't given as a value, since the 4f electrons are frozen as a round shell, which leaves out their own gradient.", "By Löwdin's projections, Sb1's p orbital along the axis of Vzz holds 1.35 electrons, and the two across it 1.02 each on average; Sb2's p orbital along the axis of Vzz holds 1.13 electrons, and the two across it 1.23 each on average. These counts move charge from anions to cations, so they compare only between sites with like neighbours, and to about 0.03 electron. In our tests such counts followed large changes of a gradient, but not always those of about 10%.", "At Pd, a coarser mesh of k-points may change the gradient by up to a quarter, or by 0.04 × 10²¹ V/m² where it is small."]}, "run_times": {"this_property": ["Our DFT code, r²SCAN single point with electric field gradients (8 atoms, 2,028 k-points): 13 s on 16 vCPUs (AMD EPYC).", "Our DFT code, r²SCAN single point with electric field gradients (8 atoms, 968 k-points): 30 s on 4 vCPUs (AMD EPYC).", "Our DFT code, r²SCAN single point (8 atoms, 486 k-points): 32 s on 4 vCPUs (AMD EPYC).", "Together these used 7.6 vCPU-minutes."]}}